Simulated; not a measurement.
{"formula": "UO2(OH)2", "space_group": "Pbca", "property": "Bader charges", "method": {"name": "r²SCAN+rVV10, with Bader's analysis of the density", "program": "our DFT code", "known_error": "In our tests on over 100 crystals, our DFT code's and VASP's mean charges of an element differed by 0.01 e in the median, and by about 0.3 e at most, in perchlorates, where our DFT code's match a calculation with all the electrons."}, "notes": ["Sites are numbered by element in the order of the structure's list, and are given only where an element's atoms differ by 0.05 e or more.", "A Bader charge is not an oxidation state: in a salt it's usually smaller, and in an alloy it also counts how the atoms share the space.", "Our own script averages the atoms' charges, and gives any maximum of the density on a bond between two like atoms of a non-metal or metalloid to those atoms.", "The values leave out spin–orbit coupling.", "The remaining notes are on the crystal's structure and ground state.", "Where empty 5f levels set the gap, that in r²SCAN+rVV10 can be far narrower than a hybrid functional's, and we haven't tested it against measurement.", "With spin–orbit coupling a gap in r²SCAN+rVV10 is usually too narrow, so it needn't be nearer the real one than the gap without."], "caution": "The crystal's structure or ground state is in some doubt; see the notes after the results.", "structure": {"cell": {"a": 5.631, "b": 6.169, "c": 9.836}, "sites": [["U", "4a", 0, 0, 0], ["O", "8c", 0.146, 0.036, 0.1615], ["O", "8c", 0.1823, 0.1986, 0.4189], ["H", "8c", 0.1534, 0.1634, 0.323]], "relaxed_in": "r²SCAN+rVV10", "starting_structure": "a calculated one from the Materials Project"}, "values": {"mean_charges_e": {"U": 3.09, "O": -1.09, "H": 0.64}, "charges_of_unlike_sites_e": {"O1": -0.95, "O2": -1.23}, "mean_basin_volumes_Å3": {"U": 15.0, "O": 16.7, "H": 1.8}}, "ground_state": {"method": "r²SCAN+rVV10", "program": "our DFT code", "energy_above_hull_meV_per_atom": 13, "magnetic_order": "none"}, "notes_on_the_results": {"notes": ["The remaining notes are on the crystal's structure and ground state.", "The crystal lies 13 meV per atom above another structure of this formula, one from the Materials Project in space group Cmce."]}, "run_times": {"this_property": ["Our DFT code, r²SCAN+rVV10 single point with Bader charges (28 atoms, 120 k-points): 36 s on 16 vCPUs (Intel Xeon)."]}}